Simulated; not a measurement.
{"formula": "V2RhPt", "space_group": "P4/mmm", "property": "magnetic moments under pressure", "method": {"name": "r²SCAN, from cells of slightly less and more volume with the shape and atoms relaxed, at 0 K", "program": "dft", "known_error": "In our tests of r²SCAN on three strongly magnetic metals, the net moment's fall with pressure was within 12% of the measured one in two of them, but three times too small in YFe₂, and in 29 crystals whose d ln m/d ln V was 1 or more, another meta-GGA found no magnetic order in half, and typically differed by a factor of two in the rest."}, "notes": ["The values leave out spin–orbit coupling.", "The remaining notes are on the crystal's structure and ground state.", "r²SCAN can give a metal moments that are too large, or that the real one lacks, and can choose the wrong order."], "structure": {"cell": {"a": 3.837, "c": 3.756}, "sites": [["V", "2e", 0, 0.5, 0.5], ["Rh", "1a", 0, 0, 0], ["Pt", "1c", 0.5, 0.5, 0]], "relaxed_in": "r²SCAN", "starting_structure": "a calculated one from the Alexandria database"}, "values": {"log_moment_slope_with_log_volume": 7.4, "hydrostatic_bulk_modulus_GPa": 221}, "ground_state": {"method": "r²SCAN", "program": "dft", "energy_above_hull_meV_per_atom": 16, "magnetic_order": "antiferromagnetic"}, "notes_on_the_results": {"notes": ["With 2% less and more volume (steps of 0.02 in ln V), and the shape and atoms relaxed, in the same magnetic order, the pressure changes by +4.63 and −4.21 GPa, which is a bulk modulus of 221 GPa. Each 1% of volume changes a by 0.37% and c by 0.25%.", "The integral of the spin density's size, which is 0.45 μB per atom, changes by −15.51% when squeezed and by +14.10% when stretched, so d ln m/d ln V is 7.40."]}, "run_times": {"this_property": ["r²SCAN relaxation in a fixed cell, 5 runs (4 atoms, 3,744 k-points, spin-polarised, 1 step): 14 to 19 s each on 16 vCPUs (AMD EPYC), summing to 83 s."]}}